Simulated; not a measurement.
{"material": "amorphous Si₄₉Al₂₆B₂₅ oxide", "nominal_atomic_percent": {"Al": 9.47, "B": 9.11, "O": 63.57, "Si": 17.85}, "how_its_cells_were_made": "The learned potential PET-MAD-S 1.6 cooled 6 melts of about 99 atoms (starting temperature 4000 to 4500 K) at 110 to 120 K/ps, with its pressure corrected to DFT's, to 45% of their starting temperature, and then to 300 K in a few ps. VASP, in r²SCAN+rVV10 without spin, then relaxed each glass's atoms and volume at 0 K. Springs kept the hot anions from pairing. So fast a quench leaves more disorder than a real glass has, and the composition may really crystallise or unmix.", "caution": "Some of these results are doubtful; see the notes after them.", "cells": 6, "density": {"method": "The volume that VASP's r²SCAN+rVV10 gave after the learned potential's quench.", "known_error": "It was 4% from the measured density (root mean square) in 45 oxide glasses and dense films.", "g_per_cm3": 2.28}, "thermal_conductivity": {"method": "Calculated by the harmonic theory of Allen and Feldman, in r²SCAN+rVV10 without spin, by our plane-wave PAW DFT code. That relaxed each cell's atoms again at its volume, to 0.003 eV/Å, and found its force constants by perturbation theory, at 500 eV and Γ. They were interpolated to 4×4×4 wavevectors, with the long-ranged forces of the Born charges. A mode's diffusivity sums its couplings to the others by the heat flux, and we gave that sum's delta function a Gaussian's standard deviation of 1.5 to 1.7 meV, which is four spacings of the lower half of the modes. The modes have Bose–Einstein statistics, and the structure is frozen at every temperature. Anharmonicity, the long free paths of sound waves, any electrons' heat and a film's interfaces are left out.", "known_error": "It usually reads low, and it failed its check on films. For about 55 bulk oxide glasses at room temperature, it gave a median 0.8 of the measured value, and 0.65 to 1.1 for eight in ten. About a quarter of those were measured as diffusivities, which we multiplied by our own heat capacities. For 19 oxide and nitride films the median was 0.8 too, but that range was 0.5 to 1.6, and it predicted the changes between one laboratory's films no better than assuming none. In–Zn and In–Ga–Zn oxides read 0.45 to 0.75, and no oxide of Hf or Zr could be checked. Other temperatures are nearly unchecked, and the cold values can be much lower still, as Si₃N₄'s was at 100 K.", "numerical_tests": "In tests on three to fourteen oxide cells each, other k-points, a higher cutoff or HSE06 moved the value at 300 K by under 2%. Twice the atoms moved Al₂O₃'s by 2%, and SiO₂'s by −1 ± 8%. VASP's force constants, with our own sum, agreed within 3% in two cells.", "at_300_k_w_per_m_k": 0.803, "its_standard_error_over_the_cells": 0.03, "by_cell_at_300_k_w_per_m_k": {"1": 0.852, "2": 0.678, "3": 0.821, "4": 0.846, "5": 0.794, "6": 0.83}, "thermal_diffusivity_at_300_k_mm2_per_s": 0.452, "by_temperature_w_per_m_k": {"100 K": 0.391, "150 K": 0.547, "200 K": 0.659, "250 K": 0.741, "300 K": 0.803, "400 K": 0.89, "500 K": 0.944, "600 K": 0.98}}, "minimum_thermal_conductivity": {"method": "Cahill and Pohl's formula, for comparison, with the speeds of sound from Voigt's averages of VASP's r²SCAN+rVV10 elastic constants. For those a learned potential proposed how the ions follow a strain.", "known_error": "For about 75 oxides and nitrides, the value at 300 K was a median 1.0 times the measured one, and 0.7 to 1.6 for eight in ten. Such cells' Young's moduli average about a fifth under the measured ones, so the speeds are probably a tenth low.", "longitudinal_and_transverse_speeds_km_per_s": [5.59, 3.33], "at_300_k_w_per_m_k": 1.0, "at_high_temperature_w_per_m_k": 1.2}, "thermodynamics": {"method": "Our harmonic sums over the same r²SCAN+rVV10 modes of our DFT code, at constant volume.", "known_error": "They weren't checked against measurements. They leave out anharmonicity, expansion, the glass transition and the configurational entropy.", "heat_capacity_j_per_g_k": {"100 K": 0.279, "150 K": 0.435, "200 K": 0.569, "250 K": 0.683, "300 K": 0.779, "400 K": 0.927, "500 K": 1.03, "600 K": 1.1}, "vibrational_entropy_at_300_k_j_per_k_and_mole_of_atoms": 13.9, "zero_point_energy_mev_per_atom": 107.0}, "vibrations": {"method": "Our sums over the same harmonic r²SCAN+rVV10 modes and Allen–Feldman diffusivities of our DFT code, with the cells pooled. A participation ratio is 1 where all atoms share a mode's energy equally.", "known_error": "They weren't checked against measurements. In four cells of various glasses, VASP's wavenumbers agreed within about 5 cm⁻¹ (root mean square). So small a cell describes the lowest band poorly, and overstates a localised mode's participation ratio.", "columns": ["per cent of the modes", "their mean diffusivity in mm²/s", "per cent of the conductivity at 300 K", "their mean participation ratio at Γ", "per cent of the infrared intensity at Γ, by the Born charges of every cell"], "by_wavenumber_per_cm": {"0 to 100": [6.1, 0.778, 17.9, 0.44, 0.1], "100 to 200": [11.5, 0.633, 26.3, 0.46, 0.4], "200 to 300": [11.6, 0.526, 20.5, 0.45, 1.4], "300 to 400": [12.0, 0.401, 14.4, 0.45, 4.1], "400 to 500": [9.9, 0.31, 8.1, 0.43, 7.0], "500 to 600": [6.8, 0.278, 4.1, 0.36, 4.6], "600 to 700": [7.7, 0.256, 3.5, 0.27, 5.6], "700 to 800": [7.0, 0.263, 2.6, 0.29, 7.1], "800 to 900": [5.6, 0.144, 0.9, 0.2, 6.5], "900 to 1000": [3.2, 0.076, 0.2, 0.11, 6.5], "1000 to 1100": [6.2, 0.148, 0.6, 0.14, 19.2], "1100 to 1200": [5.7, 0.216, 0.6, 0.15, 14.3], "1200 to 1300": [2.4, 0.163, 0.1, 0.08, 6.3], "1300 to 1400": [1.7, 0.142, 0.1, 0.07, 6.1], "1400 to 1500": [1.5, 0.149, 0.0, 0.05, 6.8], "1500 to 1600": [1.0, 0.075, 0.0, 0.03, 3.5], "1900 to 2000": [0.1, 0.029, 0.0, 0.02, 0.4]}}, "dielectric_response": {"method": "Perturbation theory in r²SCAN+rVV10 by our DFT code, on a shifted 2×2×2 mesh, with the ions' part from the harmonic modes at Γ. One soft mode can dominate that part in a cell, so these are medians over every cell.", "known_error": "These weren't themselves checked against measurements. In 356 oxide cells both constants were a median 2% above those of a method in VASP, whose static constant erred by about 25% against measured oxides. That one was 1.6 to 1.8 times too high for five of nine films with much La or Zr, and only 0.4 to 0.6 of the four highest measured constants, those of Nb₂O₅, SrTa₂O₆, LaLuO₃ and a bismuth borate.", "electronic_dielectric_constant": 2.23, "static_dielectric_constant": 4.25, "mean_born_charges_e": {"Al": 2.67, "B": 2.19, "O": -1.61, "Si": 3.21}}, "notes_on_the_results": {"caution": ["In these cells, as last relaxed in r²SCAN+rVV10 by our DFT code, boron has only two neighbours within 2 Å at 1 of 54 sites. The learned potential's fast quench often leaves such atoms, which a real glass needn't have. In r²SCAN+rVV10, cells with them typically have a harmonic mode at 1,800 to 2,100 cm⁻¹, which cells without them lack."]}, "run_times": ["r²SCAN+rVV10 relaxation, perturbation theory with a field and Allen–Feldman sums in our DFT code, 6 runs (96 to 104 atoms): 360 to 442 s each on 16 vCPUs (AMD EPYC)."]}